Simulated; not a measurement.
{"formula": "Ni8RhTe8", "space_group": "Fm-3m", "property": "optical response and colour of a metal", "method": {"name": "r²SCAN", "program": "dft", "known_error": "In our tests on 21 metals, its reflectance near 633 nm missed the measured one by 4 percentage points in the median, but by 19 to 28 in copper, TiN and AuAl₂, and in an earlier test by 38 in VN."}, "notes": ["The spectrum is that of independent particles, without local fields or spin–orbit coupling. The free electrons' damping isn't calculated, but taken as 0.1 eV. The transitions between bands are smeared by 0.1 eV, and their lifetimes, which would smooth peaks and dips, are left out.", "A reflectance is a flat surface's at normal incidence, and the colour is that of its mirror reflection in daylight. They and ε are means over polarisations. The film is free-standing and has that mean ε, and the sunlight is AM1.5G. The sphere is far smaller than the wavelength, and a value for a range is a mean over photon energy.", "The lowest plasmon is taken as the first energy at which ε₁ rises through zero with an ε₂ under 2, or under 5 if that zero is sharp. The strongest peak of energy loss can lie far higher. Over 8 eV ε₁ often grazes zero, so the plasmon can be many eV wide, and another zero could have counted. Its energy hasn't been tested against measurement."], "structure": {"cell": {"a": 11.177}, "sites": [["Ni", "32f", 0.379, 0.379, 0.379], ["Rh", "4a", 0, 0, 0], ["Te", "8c", 0.25, 0.25, 0.25], ["Te", "24e", 0.2394, 0, 0]], "relaxed_in": "r²SCAN", "starting_structure": "a guess, made by putting other elements into another crystal's structure, and relaxing or resizing it with learned potentials"}, "values": {"unscreened_plasma_energy_of_free_electrons_eV": 2.96, "lowest_plasmon_eV": 16.56, "interband_onset_eV": null, "reflectance_percent": {"450 nm": 43, "550 nm": 58, "633 nm": 58, "650 nm": 58}, "permittivity_at_633_nm": {"ε1": -4.6, "ε2": 19}, "interband_ε2": {"0.5 eV": 68, "0.75 eV": 35, "1 eV": 23, "1.25 eV": 16, "1.5 eV": 18, "2 eV": 18, "3 eV": 8.2, "5 eV": 7.1}, "plasmonic_quality_−ε1/ε2_at_633_nm": 0.24, "colour_CIELAB": {"L*": 80, "a*": -4, "b*": 13, "C*": 13}, "sunlight_absorbed_by_an_opaque_piece_percent": 43, "daylight_through_a_10_nm_film_percent": 31, "absorption_of_a_small_sphere_in_water_um2_per_um3": {"400 to 700 nm": 24, "700 to 1350 nm": 7.1}, "mean_interband_ε2_from_800_to_2500_nm": 28}, "ground_state": {"method": "r²SCAN", "program": "dft", "energy_above_hull_meV_per_atom": 6, "magnetic_order": "none"}, "notes_on_the_results": {"notes": ["The mean ε₁ first rises through zero at 1.39 eV, but with an ε₂ of 16 that is too damped to count as a plasmon. The lowest zero that is sharp, or has little loss, is the plasmon at 16.56 eV.", "Up to 8 eV, the mean ε₂ of the transitions between bands has local peaks of 22 at 1.8 eV, 7.1 at 3.8 eV and 7.2 at 5.0 eV. It is already over 1 at 0.3 eV, the lowest energy that is looked at, so no onset is given. A clear window, in which it stays under 1 just above the plasmon, is looked for only where the plasmon lies under 5 eV.", "Between 0.5 and 5 eV, a small sphere of it in water absorbs with its most prominent peak at 3.28 eV, where its cross-section for each volume is 51 μm² per μm³ and ε is −1.0 + 5.8i. The sphere's plasmon needs ε₁ near −3.5 and a small ε₂."]}, "run_times": {"this_property": ["r²SCAN single point with independent-particle optics (17 atoms, 6×6×6 k-mesh, 292 bands, k·p interpolation between the k-points): 5.0 min on 4 vCPUs (Intel Xeon)."]}}